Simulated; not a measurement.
{"formula": "RbYbO2", "space_group": "R-3m", "property": "magnetic ordering temperature, exchange couplings and magnons", "method": {"name": "r²SCAN fit to collinear orders' energies, with a classical Monte Carlo", "program": "The DFT code and UppASD 6.0.2", "known_error": "Our tests had too few crystals with such spins to give its error."}, "notes": ["These values belong to the calculated collinear order, which may well not be the real one, and another order would have others.", "The couplings are from the energies of collinear orders, with the relaxed crystal held. 14 runs were made, in cells of up to 16 atoms. The k-meshes have 72 to 169 points.", "The Curie–Weiss temperature is much rougher than an ordering temperature, and can have the wrong sign where couplings compete.", "With the same couplings, quantum spins S would have mean-field and Curie–Weiss temperatures (S + 1)/S times as large as these classical ones.", "The remaining notes are on the crystal's structure and ground state.", "r²SCAN binds trivalent Yb too weakly, by about 0.6 eV for each Yb atom beyond its usual error, and divalent YbCl₂ by 0.4, in our tests against measurement. It also puts Yb's filled 4f levels too high, which narrows the gap of a compound of divalent Yb or closes it.", "Beside the open 4f shell of trivalent Ce, Eu or Yb, the gap in r²SCAN usually opens at the 4f levels, and was 4 to 8 times too narrow in our tests on five oxides.", "With spin–orbit coupling a gap in r²SCAN is usually too narrow, so it needn't be nearer the real one than the gap without.", "r²SCAN can choose the wrong magnetic order, or give one to a crystal that really has none."], "caution": "Some of these results are doubtful; see the notes after them.", "values": {"curie_temperature_K": null}, "structure": {"cell": {"a": 3.426, "c": 19.375}, "sites": [["Rb", "3a", 0, 0, 0], ["Yb", "3b", 0, 0, 0.5], ["O", "6c", 0, 0, 0.2244]], "relaxed_in": "r²SCAN", "starting_structure": "a measured one from the Crystallography Open Database"}, "ground_state": {"method": "r²SCAN", "program": "dft", "energy_above_hull_meV_per_atom": 0, "magnetic_order": "ferromagnetic", "kind_of_order_is_decided_in_this_method": false}, "notes_on_the_results": {"notes": ["Because of the f moments of Yb, none of the figures below is given as a value.", "They are fitted to E = −Σ J e·e over pairs of unit vectors, so a positive J favours parallel spins. There are 4 couplings, out to 6.9 Å, which take in those of longer bonds. Of the couplings, 3 are too small to tell from none, and taken as none. The fit misses the energies by 0.02 meV per spin, where those energies span 0.48 meV per spin. So large a misfit could hide weak couplings that matter, so the results are rough. The spins are Yb 1.0 μB, by the orders' net moments. Spin–orbit coupling is left out, and the functional describes the f moments of Yb badly, so what follows may be far from the truth.", "The chief couplings in meV, each with the first atom's number of such neighbours: Yb–Yb +0.11 (6 at 3.43 Å).", "All of one atom's couplings add up to: Yb +0.65 meV.", "In the model this order is stable against every small turn, so no spiral, canting or other order lies lower.", "In a classical Monte Carlo (UppASD) it orders at 1.2 K, against 2.5 K in mean field. In one direction its order has next to no stiffness, since its layers or chains are hardly coupled or since couplings cancel, and a lone layer or chain of such spins never quite orders. So the Monte Carlo's figure is only an estimate: the temperature at which the order spreads across the finite sample that was simulated, or across one of its layers. Whether and where the real crystal orders would depend on its anisotropy and on quantum fluctuations, which are left out. The Curie–Weiss temperature is +2.5 K.", "Magnons, by UppASD's linear spin-wave theory without anisotropy: their band is 1.9 meV wide, and some spins twist almost freely, at least in one direction, so no stiffness is given for the long waves.", "The remaining notes are on the crystal's structure and ground state.", "The magnetic order is undecided, since the lowest states are too close to rank with confidence."]}, "run_times": {"this_property": ["r²SCAN single point, 6 runs (8 atoms, spin-polarised): from 22 s (169 k-points) to 60 s (162 k-points) on 4 vCPUs (AMD EPYC), summing to 4.0 min.", "r²SCAN single point, 8 runs (16 atoms, spin-polarised): from 21 s (75 k-points) to 45 s (72 k-points) on 16 vCPUs (AMD EPYC), summing to 3.9 min.", "UppASD, classical Heisenberg Monte Carlo temperature scan with the model's ground state and spin waves (1 spin and 3 couplings per cell, supercells of some thousands of spins): 23 s on 16 vCPUs (Intel Xeon).", "Together these used 84 vCPU-minutes."]}}